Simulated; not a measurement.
{"formula": "Sc5Mg3", "space_group": "P4/mmm", "property": "relaxed structure and formation energy", "method": {"name": "r²SCAN", "program": "dft", "known_error": "On alloys and other crystals with few anions or none in our tests, it missed measured formation enthalpies by 0.05 eV per atom and volumes by 1.5% on average. Its competing phases and elements may have used any of our builds. Put on one zero, their energies agreed within 0.13 meV per atom in nine of ten, but about one magnetic run in fifty ended in another state."}, "notes": ["A learned potential took the relaxation's first steps, and DFT finished it. No distortion of lower symmetry was looked for, except any that an order of spins or orbitals brings, so the crystal may be unstable against one.", "The hull is built from a list of measured and predicted phases of these elements, in the same method. Most of those were relaxed by a learned potential and then loosely by DFT, which in a few left the potential's cell as it was.", "In our tests the cohesive energies of 22 transition metals missed by 0.4 eV per atom on average, and a compound carries its elements' errors in proportion.", "The states at the Fermi level are averaged over about 0.1 eV.", "A label such as Sc1 counts that element's sites, in the structure's order.", "The formation energy is relative to hcp Sc (ferromagnetic in r²SCAN, unlike the real metal; the moments lower that metal by about 40 meV per Sc atom) and hcp Mg.", "Our list of phases has no other structure of this formula, so none was compared.", "r²SCAN can give a metal moments that are too large, or that the real one lacks, and can choose the wrong order."], "caution": "Some of these results are doubtful; see the notes after them.", "values": {"formation_energy_eV_per_atom": -0.027, "energy_above_hull_meV_per_atom": 5, "cohesive_energy_eV_per_atom": 3.19, "band_gap_eV": 0.0, "states_at_fermi_level_per_eV_per_atom": 0.59, "unenhanced_sommerfeld_coefficient_mJ_per_K2_per_mol_of_atoms": 1.4, "density_g_per_cm3": 2.58, "volume_Å3_per_atom": 23.96, "magnetic_order": "antiferromagnetic", "kind_of_order_is_decided_in_this_method": false, "net_moment_μB_per_formula_unit": 0.0, "dimensions_of_bonding": 3, "is_polar": false, "nearest_neighbours_Å": {"Sc–Mg": 3.19, "Sc–Sc": 3.21}, "neighbours": {"Sc1": "8 Mg at 3.19 Å and 4 Sc at 3.30 Å [cuboctahedron]", "Sc2": "8 Sc (4 at 3.21 and 4 at 3.30 Å) and 4 Mg at 3.22 Å [cuboctahedron]", "Sc3": "8 Sc (4 at 3.21 and 4 at 3.30 Å) and 4 Mg at 3.22 Å [cuboctahedron]", "Mg1": "8 Sc at 3.22 Å and 4 Mg at 3.30 Å [cuboctahedron]", "Mg2": "8 Sc (4 at 3.19 and 4 at 3.22 Å) and 4 Mg at 3.30 Å [cuboctahedron]"}, "lowest_mixture_of_other_formulas": [{"formula": "Sc4Mg3", "space_group": "I4/mmm", "share_of_atoms": 0.875, "formation_energy_eV_per_atom": -0.036, "structure_is_from": "Alexandria"}, {"formula": "Sc", "share_of_atoms": 0.125}], "energy_above_that_mixture_meV_per_atom": 5}, "structure": {"cell": {"a": 3.296, "c": 17.644}, "sites": [["Sc", "1a", 0, 0, 0], ["Sc", "2g", 0, 0, 0.2494], ["Sc", "2h", 0.5, 0.5, 0.3744], ["Mg", "1b", 0, 0, 0.5], ["Mg", "2h", 0.5, 0.5, 0.1231]], "relaxed_in": "r²SCAN", "before_relaxation": {"source": "a calculated one from the Alexandria database", "space_group": "P4/mmm", "cell": {"a": 3.28, "c": 17.735}, "sites": [["Sc", "1a", 0, 0, 0], ["Sc", "2g", 0, 0, 0.2491], ["Sc", "2h", 0.5, 0.5, 0.3738], ["Mg", "1b", 0, 0, 0.5], ["Mg", "2h", 0.5, 0.5, 0.1228]]}}, "notes_on_the_results": {"notes": ["The relaxed crystal is itself among the listed phases, one from Alexandria.", "The magnetic order is undecided, since the lowest states are too close to rank with confidence."]}, "run_times": {"relaxation_and_ground_state": ["The learned potential PET-MAD, first guess at the structure, which DFT may not use (8 atoms): 13 s on 4 vCPUs (Intel Xeon).", "r²SCAN single point, 7 runs (8 atoms): from 7 s (288 k-points, light settings) to 35 s (288 k-points, spin-polarised, light settings) on 4 vCPUs (AMD EPYC), summing to 2.5 min.", "r²SCAN single point, 6 runs (16 atoms, spin-polarised): from 14 s to 44 s (both of those: 144 k-points, light settings) on 16 vCPUs (AMD EPYC), summing to 2.6 min.", "r²SCAN relaxation (8 atoms, 256 k-points, spin-polarised, 5 steps): 13 s on 16 vCPUs (AMD EPYC).", "r²SCAN single point, 2 runs (8 atoms, 288 k-points, spin-polarised, light settings): 51 s to 1.8 min each on 4 vCPUs (AMD EPYC).", "r²SCAN single point, 7 runs (16 atoms, 144 k-points, spin-polarised, light settings): 31 s to 6.0 min each on 16 vCPUs (AMD EPYC), summing to 16 min.", "r²SCAN single point with band energies (16 atoms, 242 k-points, bands at 108 k-points, spin-polarised): 50 s on 16 vCPUs (AMD EPYC).", "Together these used 5.5 vCPU-hours."]}}